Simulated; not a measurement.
{"material": "Pb(111) on HfN(001) (rock salt structure)", "family": "metal films on conducting carbides and nitrides", "design": {"metal": "Pb(111)", "substrate": "HfN(001)"}, "interface": "Pb(111) on HfN(001) (rock salt structure)", "metal_structure": "fcc", "model": "A clean film on a clean face, at 0 K. It is strained to a common cell with at least six of its atoms to a layer, and never to a smaller one or a multiple of that, even where the two lattices match, so it usually meets the face at many different sites. The work of adhesion is the work to part them, or twice the metal's surface energy if that is less. The contact angle follows from it by the Young–Dupré equation.", "method": "r²SCAN+rVV10 with PAW at 450 eV, in the DFT code. The learned potential PET-MAD searched for the face's reconstruction and the film's placing, and DFT relaxed the lowest that it found, with the ceramic's lower half held and the film's outer layers rigid. There is no dipole correction. Each material's crystal and surface energy, and an insulator's band edges, were calculated once beforehand, and aren't among this design's timed runs.", "check_against_measurements": {"summary": "The work of adhesion was compared with published wetting, mostly read at second hand (Samsonov 1980, Xiao 1996, Nicholas 1998, Frage 2002, and others). Nearly all is of liquid drops, whose works were divided by 0.78, the median ratio of the liquids' measured tensions to the calculated surface energies. Only six pairs on these crystals were scored, too few for a verdict. Changes between Ag, Cu, Co and Ni on TiN were 0.89 J/m² off, against 1.68 for predicting none. The one change of substrate was 2.7 J/m² off, against a single doubtful angle for Co on ZrN, so the least change is supported only for a change of metal. On TiN and TiC, Ag, Cu, Co and Sn came out 0.5 to 1.2 J/m² too high. Pairs that reacted in the laboratory or were disputed were left out, though some are allowed here, such as Co on TiC. The angle was not scored, and the height is unchecked. Those six are all on the rock salt structure. Two that were found later, Cu on Mo₂C and Ag on Ti₂SnC, were missed by 0.1 and 0.2 J/m². The second was calculated to wet fully, so its value is just twice silver's surface energy. The other structures are unchecked, as are films of Sb, Bi and compounds.", "properties": {"work of adhesion": {"bar": "missed, with an error in a change of 1.30 J/m² where at most 0.45 was allowed, on 4 independent changes where 8 were needed", "least_change_taken_as_resolved": "1.5 J/m²"}}}, "known_limit": "The work to part is the strained film's, while the metal's surface energy is the unstrained one. The contact angle, the cap on the work of adhesion and any interface energy therefore mix the two, and may be biased where the strain changes the film's area by over 5%, as it does in this cell. The size of that bias wasn't calculated.", "work_of_adhesion_J_per_m2": 0.93, "work_to_part_J_per_m2": 1.51, "work_to_part_before_sides_relax_J_per_m2": 1.81, "work_to_part_by_PET_MAD_J_per_m2": 0.83, "given_back_as_sides_relax_J_per_m2": {"film": 0.01, "ceramic": 0.3}, "contact_angle_degrees": 0, "metal_surface_energy_J_per_m2": 0.47, "ceramic_surface_energy_mean_of_both_faces_J_per_m2": 2.04, "first_layer_above_highest_ceramic_atom_angstrom": 2.96, "first_layer_to_nearest_ceramic_atom": {"Pb–N": {"least_angstrom": 3.41, "mean_angstrom": 3.6, "film_atoms": 9, "film_atoms_near_the_least": 7, "near_means_within_angstrom": 0.35}, "Pb–Hf": {"least_angstrom": 3.08, "mean_angstrom": 3.14, "film_atoms": 9, "film_atoms_near_the_least": 9, "near_means_within_angstrom": 0.35}}, "in_the_top_angstrom_of_a_cell_of_the_bare_face": "1 N and 1 Hf", "area_angstrom2": 101.9, "film_principal_strains": [0.0524, 0.0127], "angle_as_laid_between_film_shortest_in_plane_bond_and_face_shortest_repeat_degrees": 0.0, "k_mesh": [4, 2, 1], "structure_relaxed_by_PET_MAD": {"cell_angstrom": [[-6.385, 0.0, 0.0], [-3.193, -15.963, 0.0], [0.0, 0.0, 29.428]], "elements": ["N", "N", "N", "N", "N", "N", "N", "N", "N", "N", "Hf", "Hf", "Hf", "Hf", "Hf", "Hf", "Hf", "Hf", "Hf", "Hf", "N", "N", "N", "N", "N", "N", "N", "N", "N", "N", "Hf", "Hf", "Hf", "Hf", "Hf", "Hf", "Hf", "Hf", "Hf", "Hf", "N", "N", "N", "N", "N", "N", "N", "N", "N", "N", "Hf", "Hf", "Hf", "Hf", "Hf", "Hf", "Hf", "Hf", "Hf", "Hf", "N", "N", "N", "N", "N", "N", "N", "N", "N", "N", "Hf", "Hf", "Hf", "Hf", "Hf", "Hf", "Hf", "Hf", "Hf", "Hf", "Pb", "Pb", "Pb", "Pb", "Pb", "Pb", "Pb", "Pb", "Pb", "Pb", "Pb", "Pb", "Pb", "Pb", "Pb", "Pb", "Pb", "Pb", "Pb", "Pb", "Pb", "Pb", "Pb", "Pb", "Pb", "Pb", "Pb", "Pb", "Pb", "Pb", "Pb", "Pb", "Pb", "Pb", "Pb", "Pb"], "positions_angstrom": [[-4.789, -11.175, 5.5], [-4.789, -7.982, 5.5], [-4.789, -4.789, 5.5], [-4.789, -1.597, 5.5], [-7.982, -11.175, 5.5], [-7.982, -7.982, 5.5], [-1.596, -4.789, 5.5], [-1.596, -1.597, 5.5], [-4.789, -14.367, 5.5], [-7.982, -14.367, 5.5], [-6.385, -12.771, 5.663], [-6.385, -9.578, 5.663], [-6.385, -6.386, 5.663], [-6.385, -3.193, 5.663], [-3.192, -12.771, 5.663], [-3.192, -9.578, 5.663], [-3.192, -6.386, 5.663], [-3.192, -3.193, 5.663], [-3.192, -0.0, 5.663], [-6.385, -0.0, 5.663], [-6.385, -12.77, 7.816], [-6.385, -9.578, 7.816], [-6.385, -6.385, 7.816], [-6.385, -3.193, 7.816], [-3.193, -12.77, 7.816], [-3.193, -9.578, 7.816], [-3.193, -6.385, 7.816], [-3.193, -3.193, 7.816], [-3.193, 0.0, 7.816], [0.0, 0.0, 7.816], [-4.789, -11.174, 7.816], [-4.789, -7.982, 7.816], [-4.789, -4.789, 7.816], [-4.789, -1.596, 7.816], [-7.982, -11.174, 7.816], [-1.596, -7.982, 7.816], [-1.596, -4.789, 7.816], [-1.596, -1.596, 7.816], [-4.789, -14.367, 7.816], [-7.982, -14.367, 7.816], [-4.789, -11.173, 10.195], [-4.79, -7.981, 10.186], [-4.789, -4.787, 10.178], [-4.789, -1.594, 10.167], [-7.982, -11.173, 10.163], [-1.597, -7.98, 10.172], [-1.597, -4.787, 10.183], [-1.597, -1.594, 10.191], [-4.789, -14.365, 10.197], [-7.982, -14.365, 10.162], [-6.384, -12.77, 10.066], [-6.386, -9.578, 10.066], [-6.388, -6.384, 10.065], [-6.39, -3.191, 10.065], [-3.2, -12.77, 10.065], [-3.199, -9.578, 10.066], [-3.197, -6.384, 10.066], [-3.194, -3.191, 10.066], [-3.192, 0.002, 10.067], [-0.007, 0.002, 10.065], [-6.395, -12.769, 12.301], [-6.392, -9.578, 12.303], [-6.388, -6.385, 12.303], [-6.382, -3.191, 12.302], [-3.184, -12.77, 12.295], [-3.188, -9.578, 12.3], [-3.193, -6.385, 12.303], [-3.198, -3.193, 12.304], [-3.201, 0.002, 12.303], [0.007, 0.002, 12.297], [-4.789, -11.165, 12.408], [-4.792, -7.968, 12.39], [-4.791, -4.776, 12.378], [-4.791, -1.588, 12.369], [-7.983, -11.177, 12.367], [-1.6, -7.99, 12.372], [-1.598, -4.802, 12.383], [-1.598, -1.606, 12.4], [-4.789, -14.368, 12.412], [-7.982, -14.365, 12.367], [-1.603, -3.866, 15.438], [-4.851, -1.984, 15.497], [-1.596, -0.293, 15.39], [-1.628, -7.431, 15.483], [-4.81, -5.517, 15.468], [-1.679, -10.951, 15.512], [-4.784, -9.094, 15.409], [-8.085, -14.439, 15.52], [-4.783, -12.674, 15.374], [-3.571, -3.801, 18.106], [-0.403, -2.065, 18.181], [-3.533, -0.261, 18.061], [-3.597, -7.359, 18.15], [-0.404, -5.623, 18.132], [-3.582, -10.924, 18.21], [-6.736, -9.17, 18.078], [-3.585, -14.475, 18.223], [-6.706, -12.698, 18.051], [-5.619, -3.818, 21.068], [-2.426, -2.044, 21.068], [0.766, -0.27, 21.068], [-5.619, -7.365, 21.068], [-2.426, -5.591, 21.068], [-5.619, -10.912, 21.068], [-2.426, -9.138, 21.068], [-5.619, -14.46, 21.068], [-2.426, -12.686, 21.068], [-1.362, -3.818, 23.928], [-4.555, -2.044, 23.928], [-1.362, -0.27, 23.928], [-1.362, -7.365, 23.928], [-4.555, -5.591, 23.928], [-1.362, -10.912, 23.928], [-4.555, -9.139, 23.928], [-7.747, -14.46, 23.928], [-4.555, -12.686, 23.928]]}, "structure_relaxed_by_DFT": {"cell_angstrom": [[-6.385, 0.0, 0.0], [-3.193, -15.963, 0.0], [0.0, 0.0, 29.428]], "elements": ["N", "N", "N", "N", "N", "N", "N", "N", "N", "N", "Hf", "Hf", "Hf", "Hf", "Hf", "Hf", "Hf", "Hf", "Hf", "Hf", "N", "N", "N", "N", "N", "N", "N", "N", "N", "N", "Hf", "Hf", "Hf", "Hf", "Hf", "Hf", "Hf", "Hf", "Hf", "Hf", "N", "N", "N", "N", "N", "N", "N", "N", "N", "N", "Hf", "Hf", "Hf", "Hf", "Hf", "Hf", "Hf", "Hf", "Hf", "Hf", "N", "N", "N", "N", "N", "N", "N", "N", "N", "N", "Hf", "Hf", "Hf", "Hf", "Hf", "Hf", "Hf", "Hf", "Hf", "Hf", "Pb", "Pb", "Pb", "Pb", "Pb", "Pb", "Pb", "Pb", "Pb", "Pb", "Pb", "Pb", "Pb", "Pb", "Pb", "Pb", "Pb", "Pb", "Pb", "Pb", "Pb", "Pb", "Pb", "Pb", "Pb", "Pb", "Pb", "Pb", "Pb", "Pb", "Pb", "Pb", "Pb", "Pb", "Pb", "Pb"], "positions_angstrom": [[-4.789, -11.175, 5.5], [-4.789, -7.982, 5.5], [-4.789, -4.789, 5.5], [-4.789, -1.597, 5.5], [-7.982, -11.175, 5.5], [-7.982, -7.982, 5.5], [-1.596, -4.789, 5.5], [-1.596, -1.597, 5.5], [-4.789, -14.367, 5.5], [-7.982, -14.367, 5.5], [-6.385, -12.771, 5.663], [-6.385, -9.578, 5.663], [-6.385, -6.386, 5.663], [-6.385, -3.193, 5.663], [-3.192, -12.771, 5.663], [-3.192, -9.578, 5.663], [-3.192, -6.386, 5.663], [-3.192, -3.193, 5.663], [-3.192, -0.0, 5.663], [-6.385, -0.0, 5.663], [-6.385, -12.77, 7.816], [-6.385, -9.578, 7.816], [-6.385, -6.385, 7.816], [-6.385, -3.193, 7.816], [-3.193, -12.77, 7.816], [-3.193, -9.578, 7.816], [-3.193, -6.385, 7.816], [-3.193, -3.193, 7.816], [-3.193, 0.0, 7.816], [0.0, 0.0, 7.816], [-4.789, -11.174, 7.816], [-4.789, -7.982, 7.816], [-4.789, -4.789, 7.816], [-4.789, -1.596, 7.816], [-7.982, -11.174, 7.816], [-1.596, -7.982, 7.816], [-1.596, -4.789, 7.816], [-1.596, -1.596, 7.816], [-4.789, -14.367, 7.816], [-7.982, -14.367, 7.816], [-4.789, -11.174, 10.179], [-4.79, -7.981, 10.171], [-4.79, -4.787, 10.159], [-4.79, -1.594, 10.149], [-7.983, -11.175, 10.146], [-1.598, -7.983, 10.152], [-1.598, -4.79, 10.162], [-1.597, -1.596, 10.174], [-4.789, -14.367, 10.18], [-7.983, -14.366, 10.146], [-6.378, -12.77, 10.051], [-6.38, -9.578, 10.05], [-6.385, -6.385, 10.048], [-6.39, -3.191, 10.049], [-3.201, -12.771, 10.052], [-3.199, -9.579, 10.05], [-3.196, -6.386, 10.048], [-3.191, -3.192, 10.048], [-3.187, 0.001, 10.05], [-0.008, 0.001, 10.051], [-6.397, -12.77, 12.264], [-6.395, -9.578, 12.263], [-6.389, -6.384, 12.263], [-6.381, -3.19, 12.262], [-3.179, -12.771, 12.259], [-3.183, -9.58, 12.258], [-3.191, -6.387, 12.26], [-3.199, -3.193, 12.262], [-3.204, 0.001, 12.263], [0.011, 0.002, 12.26], [-4.79, -11.166, 12.42], [-4.791, -7.966, 12.4], [-4.79, -4.774, 12.377], [-4.788, -1.586, 12.361], [-7.978, -11.18, 12.355], [-1.596, -7.995, 12.365], [-1.598, -4.805, 12.384], [-1.599, -1.609, 12.408], [-4.791, -14.37, 12.423], [-7.98, -14.364, 12.354], [-1.515, -3.87, 15.362], [-4.754, -2.01, 15.421], [-1.494, -0.306, 15.325], [-1.556, -7.434, 15.405], [-4.713, -5.557, 15.386], [-1.593, -10.956, 15.43], [-4.691, -9.131, 15.34], [-7.981, -14.459, 15.437], [-4.678, -12.701, 15.319], [-3.594, -3.842, 17.99], [-0.438, -2.02, 18.048], [-3.557, -0.279, 17.952], [-3.634, -7.386, 18.03], [-0.424, -5.561, 18.008], [-3.645, -10.92, 18.06], [-6.77, -9.115, 17.968], [-3.641, -14.453, 18.066], [-6.743, -12.677, 17.943], [-5.616, -3.813, 20.826], [-2.424, -2.039, 20.826], [0.769, -0.266, 20.826], [-5.616, -7.36, 20.826], [-2.424, -5.587, 20.826], [-5.616, -10.908, 20.826], [-2.424, -9.134, 20.826], [-5.616, -14.455, 20.826], [-2.424, -12.682, 20.826], [-1.359, -3.813, 23.686], [-4.552, -2.04, 23.686], [-1.359, -0.266, 23.686], [-1.359, -7.361, 23.686], [-4.552, -5.587, 23.686], [-1.359, -10.908, 23.686], [-4.552, -9.134, 23.686], [-7.745, -14.455, 23.686], [-4.552, -12.682, 23.686]]}, "work_of_adhesion_is_capped": "The calculated work to part is larger than the metal's own work of cohesion, so the work of adhesion is the latter. The work to part is the interface's, and a margin of under about 0.1 J/m² doesn't settle which would break first.", "run_times": ["search of a film's placings with PET-MAD (116 atoms): 66 s on 16 vCPUs (AMD EPYC).", "r²SCAN+rVV10 relaxation of a slab, 5 runs (36 to 116 atoms): 35 to 565 s each on 16 vCPUs (AMD EPYC, Intel Xeon)."]}